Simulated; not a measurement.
{"formula": "Ca2ScPt4Ge3", "space_group": "P-4m2", "property": "optical response and colour of a metal", "method": {"name": "r²SCAN", "program": "dft", "known_error": "In our tests on 21 metals, its reflectance near 633 nm missed the measured one by 4 percentage points in the median, but by 19 to 28 in copper, TiN and AuAl₂, and in an earlier test by 38 in VN."}, "notes": ["The spectrum is that of independent particles, without local fields or spin–orbit coupling. The free electrons' damping isn't calculated, but taken as 0.1 eV. The transitions between bands are smeared by 0.1 eV, and their lifetimes, which would smooth peaks and dips, are left out.", "A reflectance is a flat surface's at normal incidence, and the colour is that of its mirror reflection in daylight. They and ε are means over polarisations. The film is free-standing and has that mean ε, and the sunlight is AM1.5G. The sphere is far smaller than the wavelength, and a value for a range is a mean over photon energy. The dip is the lowest clear local minimum from 390 to 750 nm, and its place is only rough.", "The lowest plasmon is taken as the first energy at which ε₁ rises through zero with an ε₂ under 2, or under 5 if that zero is sharp. The strongest peak of energy loss can lie far higher. Over 8 eV ε₁ often grazes zero, so the plasmon can be many eV wide, and another zero could have counted. Its energy hasn't been tested against measurement."], "values": {"unscreened_plasma_energy_of_free_electrons_eV": 3.2, "least_unscreened_plasma_energy_over_polarisations_eV": 3.02, "polarisation_of_plasmon_and_onset": "none, as they are those of the mean ε", "lowest_plasmon_eV": 14.39, "interband_onset_eV": null, "reflectance_percent": {"450 nm": 41, "550 nm": 46, "633 nm": 39, "650 nm": 40}, "permittivity_at_633_nm": {"ε1": 1.2, "ε2": 9.4}, "dip_in_reflectance": {"wavelength_nm": 630, "reflectance_percent": 39}, "interband_ε2": {"0.5 eV": 72, "0.75 eV": 48, "1 eV": 30, "1.25 eV": 19, "1.5 eV": 17, "2 eV": 9.8, "3 eV": 10, "5 eV": 7.6}, "colour_CIELAB": {"L*": 72, "a*": -6, "b*": 3, "C*": 6}, "sunlight_absorbed_by_an_opaque_piece_percent": 46, "daylight_through_a_10_nm_film_percent": 37, "width_of_hyperbolic_range_eV": 0.0, "absorption_of_a_small_sphere_in_water_um2_per_um3": {"400 to 700 nm": 19, "700 to 1350 nm": 8.6}, "mean_interband_ε2_from_800_to_2500_nm": 34}, "structure": {"cell": {"a": 4.163, "c": 11.052}, "sites": [["Ca", "2g", 0, 0.5, 0.2636], ["Sc", "1a", 0, 0, 0], ["Pt", "1c", 0.5, 0.5, 0.5], ["Pt", "1d", 0, 0, 0.5], ["Pt", "2g", 0, 0.5, 0.8508], ["Ge", "1b", 0.5, 0.5, 0], ["Ge", "2g", 0, 0.5, 0.6311]], "relaxed_in": "r²SCAN", "starting_structure": "a calculated one from the Alexandria database"}, "ground_state": {"method": "r²SCAN", "program": "dft", "energy_above_hull_meV_per_atom": 58, "magnetic_order": "none"}, "notes_on_the_results": {"notes": ["The free electrons' plasma energy is 3.20 eV (3.3 across c and 3.0 along c). The mean ε₁ first rises through zero at 1.91 eV, but with an ε₂ of 9.1 that is too damped to count as a plasmon. The lowest zero that is sharp, or has little loss, is the plasmon at 14.39 eV.", "Up to 8 eV, the mean ε₂ of the transitions between bands has a local peak of 12 at 2.2 eV. It is already over 1 at 0.3 eV, the lowest energy that is looked at, so no onset is given. A clear window, in which it stays under 1 just above the plasmon, is looked for only where the plasmon lies under 5 eV.", "At 633 nm, by axis, ε is 4.2 + 7.6i across c and −4.9 + 13i along c. Depending on the polarisation, it reflects 31% across c and 56% along c, a contrast of 25 points.", "Between 0.5 and 5 eV, a small sphere of it in water absorbs with its most prominent peak at 1.78 eV, where its cross-section for each volume is 17 μm² per μm³ and ε is 0.22 + 7.7i for the polarisation that absorbs most. By 5 eV that cross-section has risen further, to 58. The sphere's plasmon needs ε₁ near −3.5 and a small ε₂.", "From 1.78 eV to 3.33 eV, ε₁ is negative for one polarisation and positive for another, and that is the widest of several such stretches. But to count as hyperbolic it has to be larger in size than ε₂ in both, and no such range is 0.05 eV wide. Within that stretch it comes nearest at 2.23 eV, where ε is 5.4 + 11i across c and −7.9 + 15i along c."]}, "run_times": {"this_property": ["r²SCAN single point with independent-particle optics (10 atoms, 324 k-points, 162-point k-mesh for the optics, 167 bands, k·p interpolation between the k-points): 74 s on 4 vCPUs (AMD EPYC)."]}}